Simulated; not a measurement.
{"material": "amorphous Ge₂₁Te₇₉", "family": "infrared chalcogenide glasses", "design": {"base": "Te", "second": "Ge", "second_percent": 21, "third": null, "third_percent": 0, "fourth": null, "fourth_percent": 0}, "nominal_atomic_percent": {"Ge": 21.0, "Te": 79.0}, "method": "One cell of this glass, which learned potentials quenched from the melt and DFT then relaxed. One cell's values scatter about the glass's. The melts were cooled under a load, which was chosen to bring six trial glasses near their measured densities. So fast a quench leaves more disorder than a real glass has, and the composition may really crystallise or unmix. VASP then calculated the cells in r²SCAN+rVV10 at one k-point, without spin. A cell counts as relaxed if no force is over 0.15 eV/Å. A learned potential proposes how the ions follow a strain or a field, and directions in which it slides are pinned. That can leave one cell's modulus a fifth too high. The moduli are Voigt's averages, an upper bound. Neighbours are counted within 0.4 Å of the sum of their covalent radii but not across four-membered rings, and their means are over the atoms. The mean bond length averages each kind of bond's median. The formation energy is from the elements' crystals and molecules, whose runs had their own cutoff and k-meshes, with no correction. The electrons' responses are plain r²SCAN's. The spectrum is of independent electrons on a finer mesh, with the empty bands raised by HSE06's shift. Tauc's line is fitted where α is 100,000 to 400,000 per cm. The index is at 1550 nm, from that spectrum alone. The index leaves out the defects' absorption, below the Tauc gap or under 0.25 eV in r²SCAN. A nearly gapless cell's index can be a fifth from the others'.", "check_against_measurements": {"summary": "Against measurements on chalcogenide films and glasses, this method's mean error, and its root-mean-square error in a change, were: density 3% low and 4% (32 cases, and 1 with no value); Young's modulus 14% low and 20% (32 cases); index 7% high and 11% (18 cases); dielectric constant κ 4% high and 24% (8 cases, and 2 with no value); Tauc gap 22% low and 29% (27 cases). Over amorphous materials of all sorts, they were 1% high and 2% for 50 bond lengths, and 1% high and 13% for 53 coordination numbers. Between like materials the Tauc gap did no better than predicting no change. There were too few cases to judge dielectric constant κ. No formation energy or thermal conductivity was compared.", "properties": {"density": {"bar": "met", "least_change_taken_as_resolved": "10%"}, "Young's modulus": {"bar": "missed, with an error in a change of 20%, against a bar of 13% and 44% for predicting no change", "least_change_taken_as_resolved": "22%"}, "refractive index": {"bar": "missed, with an error in a change of 11%, against a bar of 3.5% and 22% for predicting no change", "least_change_taken_as_resolved": "13%"}, "mean bond length": {"bar": "missed, with an error in a change of 2.7% among films, against a bar of 2% and 22% for predicting no change", "least_change_taken_as_resolved": "4%"}, "mean coordination number": {"bar": "missed, with an error in a change of 13% (15% among films), against a bar of 10% and 69% for predicting no change", "least_change_taken_as_resolved": "17%"}}, "failed": {"Tauc gap, between like materials": "an error in a change of 29%, against a bar of 9% and 24% for predicting no change"}}, "atoms_in_the_cell": {"Ge": 21, "Te": 79}, "density_g_per_cm3": 5.381, "youngs_modulus_gpa": 18.144, "mean_coordination": 2.54, "mean_bond_length_angstrom": 2.711, "formation_energy_ev_per_atom": 0.087, "bulk_modulus_gpa": 16.394, "shear_modulus_gpa": 6.896, "failures": [], "structure_from_the_learned_potential": {"cubic_cell_side_angstrom": 15.078, "positions_angstrom": {"Ge": [[0.982, 2.521, 13.966], [2.518, 2.304, 8.379], [8.543, 3.657, 3.434], [3.828, 14.474, 7.25], [10.875, 0.846, 8.772], [10.482, 2.696, 0.862], [4.633, 14.741, 1.639], [4.461, 7.391, 1.275], [14.098, 3.138, 4.27], [5.752, 13.475, 8.457], [13.418, 9.544, 6.387], [9.259, 13.927, 6.705], [0.612, 10.519, 3.386], [13.611, 4.969, 11.918], [2.665, 8.567, 13.153], [10.424, 14.284, 12.026], [2.262, 0.452, 4.446], [1.903, 8.565, 6.249], [5.565, 7.018, 5.359], [8.277, 7.498, 2.348], [10.123, 6.262, 11.295]], "Te": [[4.229, 12.191, 1.861], [11.195, 5.258, 1.256], [1.308, 4.314, 5.158], [6.785, 9.138, 13.776], [3.227, 13.182, 5.089], [0.747, 4.111, 7.978], [3.952, 10.778, 13.187], [4.252, 3.531, 9.888], [3.836, 1.841, 6.144], [4.832, 11.939, 10.373], [6.5, 9.372, 4.809], [4.196, 9.659, 8.935], [7.067, 8.556, 10.494], [13.451, 12.895, 1.343], [0.35, 8.606, 11.87], [12.16, 1.196, 14.656], [4.712, 5.613, 3.234], [13.624, 0.675, 2.177], [3.449, 3.37, 14.473], [15.009, 2.748, 11.577], [7.499, 5.828, 6.695], [7.694, 12.691, 2.638], [14.568, 3.953, 0.535], [6.998, 4.104, 1.332], [10.969, 8.666, 11.735], [7.726, 8.612, 7.715], [1.752, 10.604, 7.892], [10.927, 9.073, 14.883], [1.638, 4.879, 2.09], [14.821, 6.329, 13.805], [14.006, 8.75, 2.473], [8.343, 2.703, 14.458], [10.071, 1.597, 3.163], [10.071, 9.491, 2.547], [10.688, 9.4, 8.686], [13.443, 10.143, 8.902], [2.083, 8.242, 0.604], [10.722, 5.265, 8.994], [14.761, 0.542, 4.942], [13.224, 1.906, 8.359], [9.922, 14.174, 14.559], [7.009, 0.041, 10.051], [2.886, 9.456, 4.034], [1.225, 12.516, 1.796], [10.022, 1.612, 11.127], [10.945, 8.967, 5.868], [3.59, 6.469, 11.953], [13.71, 10.211, 0.107], [7.861, 12.054, 13.725], [1.714, 14.916, 8.743], [6.561, 2.433, 8.728], [6.75, 0.198, 3.034], [4.776, 1.703, 12.728], [5.518, 6.361, 14.129], [6.203, 9.308, 1.885], [12.981, 14.309, 11.551], [3.66, 6.891, 7.202], [10.367, 5.499, 3.926], [7.104, 12.552, 6.442], [13.21, 11.636, 12.087], [8.745, 7.213, 14.713], [12.33, 3.509, 6.267], [1.316, 6.764, 9.893], [13.347, 6.096, 9.559], [5.118, 14.415, 14.196], [10.909, 13.294, 8.648], [1.559, 14.462, 12.002], [2.997, 1.629, 2.238], [1.052, 11.783, 12.149], [8.952, 12.318, 11.128], [10.49, 13.095, 2.511], [11.235, 4.565, 12.959], [0.777, 0.016, 14.609], [14.573, 11.672, 5.429], [14.716, 7.356, 5.798], [11.231, 13.189, 5.195], [6.708, 3.398, 5.168], [7.501, 5.936, 11.127], [9.137, 1.47, 6.894]]}}, "structure_relaxed_by_dft": {"cubic_cell_side_angstrom": 15.3, "positions_angstrom": {"Ge": [[0.911, 2.481, 14.098], [2.601, 2.491, 8.465], [8.618, 3.796, 3.398], [3.944, 14.867, 7.277], [11.071, 0.932, 8.935], [10.549, 2.729, 0.778], [4.73, 14.86, 1.323], [4.464, 7.58, 1.242], [14.344, 3.113, 4.294], [5.784, 13.775, 8.543], [13.8, 9.784, 6.723], [9.399, 14.167, 6.849], [0.652, 10.7, 3.53], [13.784, 4.996, 12.039], [2.757, 8.732, 13.376], [10.471, 14.4, 12.262], [2.347, 0.454, 4.378], [2.069, 8.717, 6.318], [5.603, 7.053, 5.376], [8.264, 7.652, 2.508], [10.215, 6.347, 11.254]], "Te": [[3.961, 12.375, 1.684], [11.277, 5.304, 1.087], [1.303, 4.365, 5.268], [7.142, 9.376, 14.024], [3.358, 13.47, 5.156], [0.722, 4.226, 8.079], [3.883, 11.067, 13.384], [4.372, 3.744, 9.925], [3.742, 2.021, 6.098], [4.792, 12.265, 10.475], [6.541, 9.433, 4.795], [4.121, 9.864, 9.295], [7.166, 8.602, 10.252], [13.565, 12.639, 1.249], [0.443, 8.643, 12.049], [12.234, 1.026, 14.937], [4.647, 5.802, 3.188], [13.605, 0.323, 2.306], [3.406, 3.325, 14.481], [14.983, 2.636, 11.776], [7.534, 5.774, 6.675], [8.101, 12.727, 2.57], [14.791, 3.941, 0.465], [7.09, 4.257, 1.291], [11.068, 8.722, 11.923], [8.054, 8.52, 7.668], [1.783, 10.815, 7.977], [11.187, 9.034, 0.297], [1.608, 4.712, 2.114], [15.125, 6.324, 13.888], [14.43, 8.743, 2.672], [8.366, 2.723, 14.654], [10.18, 1.751, 3.164], [10.066, 9.72, 2.782], [11.289, 10.162, 9.417], [14.294, 10.455, 9.192], [2.067, 8.408, 0.59], [10.933, 5.388, 9.003], [15.038, 0.523, 4.935], [13.418, 2.008, 8.51], [10.012, 14.53, 14.818], [6.988, 0.119, 10.204], [3.029, 9.821, 4.178], [1.097, 12.821, 1.969], [10.244, 1.538, 11.366], [11.266, 9.151, 6.797], [3.784, 6.646, 12.256], [14.166, 10.028, 0.16], [7.888, 12.132, 14.071], [1.968, 0.0, 8.965], [6.653, 2.486, 8.782], [6.826, 15.252, 2.812], [4.636, 1.74, 12.597], [5.679, 6.526, 14.376], [6.224, 9.506, 1.901], [13.015, 14.196, 11.732], [3.774, 6.985, 7.285], [10.456, 5.649, 3.79], [7.285, 12.697, 6.679], [13.237, 11.566, 12.387], [8.918, 7.342, 15.034], [12.56, 3.451, 6.309], [1.326, 6.824, 10.035], [13.62, 6.204, 9.688], [5.376, 14.697, 14.081], [11.056, 13.596, 8.832], [1.517, 14.506, 12.274], [3.092, 1.545, 2.086], [1.081, 11.838, 12.657], [8.766, 12.604, 11.419], [10.769, 13.622, 2.627], [11.345, 4.703, 13.019], [0.573, 15.27, 14.798], [14.729, 11.903, 5.494], [15.019, 7.638, 5.903], [11.347, 13.367, 5.346], [6.806, 3.373, 5.13], [7.599, 6.075, 11.256], [9.275, 1.502, 7.071]]}}, "run_times": ["melt and quench on a learned NEP in LAMMPS, and an anneal on PET-MAD-S 1.6, 6 runs (100 atoms): 791 to 817 s each on 4 vCPUs (AMD EPYC).", "r²SCAN+rVV10 relaxation in VASP, 6 runs (100 atoms): 688 to 1,364 s each on 16 vCPUs (AMD EPYC, Intel Xeon).", "a step, with no result, 4 runs: 82 to 168 s each on 16 vCPUs (AMD EPYC, Intel Xeon).", "r²SCAN+rVV10 elastic constants in VASP, 6 runs (100 atoms): 757 to 1,623 s each on 16 vCPUs (AMD EPYC, Intel Xeon).", "HSE06 levels in VASP, 4 runs (100 atoms): 174 to 304 s each on 16 vCPUs (AMD EPYC, Intel Xeon).", "r²SCAN optical spectrum in VASP, 4 runs (100 atoms): 537 to 743 s each on 16 vCPUs (AMD EPYC, Intel Xeon)."]}